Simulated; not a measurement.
{"formula": "Cs2AgF4", "space_group": "Cmce", "property": "relaxed structure and ground state", "method": {"name": "PBE0", "program": "dft", "in_general": "The crystal is relaxed with density functional theory in a plane-wave PAW code, using PBE0, a hybrid functional with a quarter of exact exchange, with spin. DFT starts from a learned potential's guess (PET-MAD or PET-OMat) where that lies near the starting structure, and from the starting structure too where the guess goes far. A few collinear magnetic orders are tried wherever a moment survives, and the relaxation keeps the starting symmetry unless such an order lowers it. All this is at 0 K, for perfectly ordered crystals, without zero-point energy, spin–orbit coupling, a Hubbard U or long-range dispersion forces. Here r²SCAN relaxes each crystal first and searches its magnetic orders. PBE0 then relaxes it again on a coarser k-mesh, and its energy is corrected to the usual mesh by the change that r²SCAN shows between the two. In HSE06, where we tested it, that leaves an error of about 2 meV per atom in an insulator, and up to 20 in a metal. Where both functionals give a crystal no moments and a gap of over 0.15 eV, and r²SCAN shows that the coarser mesh displaces its structure, that is corrected in the same way.", "caveats": ["An early structure has it in I4/mmm. This is the accepted orthorhombic one, with long and short Ag–F bonds in each layer."]}, "values": {"volume_Å3_per_atom": 22.09, "density_g_per_cm3": 4.83, "formation_energy_eV_per_atom": -2.173, "band_gap_eV": 3.45, "least_direct_gap_eV": 4.11, "magnetic_order": "ferromagnetic", "net_spin_moment_μB_per_formula_unit": 1.0, "largest_atomic_spin_moment_μB": 0.61}, "structure": {"cell": {"a": 14.248, "b": 6.589, "c": 6.589}, "sites": [["Cs", "8d", 0.3581, 0, 0], ["Ag", "4a", 0, 0, 0], ["F", "8d", 0.1484, 0, 0], ["F", "8f", 0, 0.2236, 0.2236]], "relaxed_in": "PBE0", "starting_structure": "a calculated one from the Materials Project", "before_relaxation": {"space_group": "Cmce", "cell": {"a": 14.291, "b": 6.435, "c": 6.434}, "sites": [["Cs", "8d", 0.3566, 0, 0], ["Ag", "4a", 0, 0, 0], ["F", "8d", 0.1494, 0, 0], ["F", "8f", 0, 0.2325, 0.2307]]}}, "notes_on_the_results": {"notes": ["Relaxed Cs₂AgF₄: space group Cmce, 14 atoms in the primitive cell, 22.09 Å³ per atom, 4.83 g/cm³", "Neighbours: Cs has 9 F (1 at 2.99, 4 at 3.09 and 4 at 3.30 Å). Ag has 6 F (2 at 2.08, 2 at 2.11 and 2 at 2.58 Å) [AgF₆ octahedron, uneven bonds]. F1 has 1 Ag at 2.11 Å and 5 Cs (1 at 2.99 and 4 at 3.30 Å). F2 has 2 Ag at 2.08 and 2.58 Å (180° apart) and 4 Cs at 3.09 Å. The shortest Cs–Ag distance is 3.87 Å.", "DFT ends in this structure both from the starting structure and from a learned potential's guess.", "Formation energy: −2.173 eV per atom, from bcc Cs (space group Im-3m), fcc Ag (space group Fm-3m) and F₂ molecules.", "Magnetism: ferromagnetic, with a net moment of 1.00 μB per formula unit (μ₀M = 0.075 T). The pairs that F bridges at over 140° are Ag–F–Ag at 4.66 Å (180°). The moments within atomic spheres, whose radii are about 0.4 of each atom's shortest bond and so grow with it, are Ag 0.61, F1 0.10, F2 0.10 μB. r²SCAN searched the magnetic orders from nine collinear starts, and its best with opposed spins was then relaxed in PBE0 too. In PBE0 that lies 0.0 meV per Ag above parallel spins, which is too little to rank them. In r²SCAN itself, the best order with opposed spins lies 0.1 meV per Ag above parallel spins.", "r²SCAN had relaxed the crystal to 21.26 Å³ per atom.", "Band gap (PBE0): 3.45 eV, from the top of the valence bands at Γ in the majority spin to the bottom of the conduction bands at the zone-boundary point k = (1, 0, 0.5) in the other. The least direct gap within one spin is 4.11 eV, at a point near k = (0.08, 0.24, 0.15). On this structure r²SCAN's gap is 0.98 eV, and its least direct gap within one spin is 1.72 eV. Here k is in the reciprocal axes of the conventional cell."]}, "run_times": {"this_calculation": ["r²SCAN single point, 11 runs: from 9 s (14 atoms, 36 k-points, spin-polarised, light settings) to 30 s (28 atoms, 18 k-points, spin-polarised) on 4 vCPUs, summing to 3.5 min.", "r²SCAN single point, 9 runs (spin-polarised): from 10 s (28 atoms, 18 k-points, light settings) to 18 s (14 atoms, 128 k-points) on 16 vCPUs, summing to 2.0 min.", "r²SCAN relaxation, 2 runs (14 atoms, spin-polarised): 7 s (36 k-points, 2 steps) and 14 s (72 k-points, 8 steps) on 16 vCPUs (Intel Xeon).", "PBE0 single point, 2 runs (14 atoms, 36 k-points, spin-polarised): 50 to 64 s each on 16 vCPUs (Intel Xeon).", "PBE0 single point (28 atoms, 18 k-points, spin-polarised): 41 s on 32 vCPUs (Intel Xeon).", "PBEsol+U single point, 4 runs (spin-polarised): from 6 s (14 atoms, 15 k-points) to 19 s (28 atoms, 9 k-points) on 4 vCPUs, summing to 51 s.", "PBEsol+U search for the lowest filling of the orbitals, 2 runs (spin-polarised, light settings): 39 s (28 atoms, 9 k-points) and 49 s (14 atoms, 15 k-points) on 4 vCPUs (Intel Xeon).", "PBE0 single point (14 atoms, 36 k-points, spin-polarised): 2.0 min on 16 vCPUs (AMD EPYC).", "PBE0 single point (28 atoms, 18 k-points, spin-polarised): 6.9 min on 32 vCPUs (Intel Xeon).", "PBE0 relaxation (14 atoms, 36 k-points, spin-polarised, 6 steps): 7.7 min on 16 vCPUs (Intel Xeon).", "PBE0 relaxation (28 atoms, 18 k-points, spin-polarised, 6 steps): 1.9 min on 32 vCPUs (AMD EPYC).", "r²SCAN single point with band energies, 4 runs (14 atoms, 128 k-points, spin-polarised): from 14 s (bands at 15 k-points) to 23 s (bands at 97 k-points) on 16 vCPUs (Intel Xeon), summing to 71 s.", "PBE0 single point with band energies (14 atoms, 36 k-points, bands at 5 k-points, spin-polarised): 49 s on 16 vCPUs (AMD EPYC).", "Together these used 9.7 vCPU-hours."]}}